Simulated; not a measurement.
{"formula": "Zr5MoZn4", "space_group": "P4/mmm", "property": "plasma frequency and Fermi velocity", "method": {"name": "r²SCAN", "program": "The DFT code and BoltzTraP2 26.3.1", "known_error": "In our tests on 28 metals, its plasma frequencies missed the measured ones by 13% in the median and were mostly too high, most of all in the magnets Fe and FeSn, at 1.7 and 2.6 times the measured."}, "notes": ["BoltzTraP2 interpolated the bands from 735 irreducible k-points. The sums over the Fermi surface are at 300 K, without spin–orbit coupling. The plasma frequency is Drude's, unscreened. All electrons are taken to have one mean free path λ, which isn't calculated. Correlations that make electrons heavier are left out."], "values": {"plasma_frequency_eV": 3.05, "rms_fermi_velocity_1e5_m_per_s": 3.44, "resistivity_times_mean_free_path_1e-16_ohm_m2": 19.4, "lowest_plasma_frequency_eV": 2.12, "highest_plasma_frequency_eV": 3.42, "resistivity_times_mean_free_path_along_best_axis_1e-16_ohm_m2": 15.6, "resistivity_times_mean_free_path_along_worst_axis_1e-16_ohm_m2": 37.5}, "structure": {"cell": {"a": 3.37, "c": 16.313}, "sites": [["Zr", "1a", 0, 0, 0], ["Zr", "2g", 0, 0, 0.2007], ["Zr", "2g", 0, 0, 0.4039], ["Mo", "1d", 0.5, 0.5, 0.5], ["Zn", "2h", 0.5, 0.5, 0.0999], ["Zn", "2h", 0.5, 0.5, 0.3007]], "relaxed_in": "r²SCAN", "starting_structure": "a calculated one from the Alexandria database"}, "ground_state": {"method": "r²SCAN", "program": "dft", "energy_above_hull_meV_per_atom": 10, "magnetic_order": "none"}, "notes_on_the_results": {"notes": ["The plasma frequency is 3.42 eV in the ab plane and 2.12 along c, with a root mean square of 3.05. On their own k-mesh, these sums have 0.56 states per eV and atom at the Fermi level.", "The resistivity times λ is 15.6 × 10⁻¹⁶ Ω m² in the ab plane and 37.5 along c, with a harmonic mean of 19.4."]}, "run_times": {"this_property": ["r²SCAN single point with band energies (10 atoms, 256 k-points, bands at 56 k-points): 18 s on 4 vCPUs (AMD EPYC).", "r²SCAN single point with band energies, 6 runs (10 atoms, 256 k-points): from 8 s (bands at 128 k-points) to 21 s (bands at 320 k-points) on 16 vCPUs (AMD EPYC), summing to 99 s.", "BoltzTraP2, band interpolation and Boltzmann transport, 4 runs (10 atoms): from 3 s (6 bands, 56 irreducible k-points) to 7 s (7 bands, 735 irreducible k-points) on 4 vCPUs (AMD EPYC), summing to 16 s.", "Together these used 29 vCPU-minutes."]}}